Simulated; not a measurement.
{"formula": "Nb2Cr3Al", "space_group": "R-3m", "property": "electron–phonon coupling and superconductivity", "method": {"name": "Harmonic phonons and their coupling to the electrons by linear response in r²SCAN, without spin–orbit coupling, and then the isotropic Eliashberg equations, with an assumed μ* of 0.13, the conventional value (arXiv:cond-mat/9604124), which we take at the phonons' root mean square energy", "program": "dft", "known_error": "In our tests on 39 superconductors it gave 0.3 to 5.5 times the measured transition temperature, and typically 1.3 times, on 20 its λ was typically 1.5 times the value inferred from experiment, and a few metals that hardly superconduct, or don't, got transitions of up to 12 K."}, "notes": ["The mesh of phonons stands for a supercell 12 Å wide. The electrons' smearing of 0.4 eV, with which the phonons were calculated, can hide a weak charge-density wave. For the sums over the Fermi surface, the phonons and their coupling were interpolated onto a much denser mesh.", "With an eighth of the points on the mesh for the Fermi surface, λ comes out within 1%. The full mesh's density of states is within 3% of the converged one. The phonons' own mesh wasn't refined. At q = (0, 0, 1.5) and q = (0.5, 0, 0.5) in the reciprocal axes of the cell that is given, where a distortion would double the primitive cell, the phonons are merely interpolated, so an instability there could be missed.", "A transition temperature of zero means that none was found down to 0.1 K.", "The remaining notes are on the crystal's structure and ground state.", "r²SCAN puts the magnetic metals Cr, Fe and Co too low in energy beside many of their compounds, so one that has been made can seem unstable, most of all where that element is among its competing phases."], "structure": {"cell": {"a": 4.816, "c": 12.647}, "sites": [["Nb", "6c", 0, 0, 0.3778], ["Cr", "9d", 0.5, 0, 0.5], ["Al", "3a", 0, 0, 0]], "relaxed_in": "r²SCAN", "starting_structure": "a calculated one from the Alexandria database"}, "values": {"electron_phonon_coupling_lambda": 0.31, "lambda_by_the_element_that_moves": {"Nb": 0.14, "Cr": 0.15, "Al": 0.02}, "three_lowest_branches_share_of_lambda_percent": 31, "most_strongly_coupled_share_of_the_zone_that_gives_half_of_lambda_percent": 43, "superconducting_temperature_K": 0.0, "superconducting_temperature_at_other_mu_star_K": {"0.10": 0.16, "0.16": 0}, "superconducting_temperature_anisotropic_K": 0.0, "sommerfeld_coefficient_with_phonon_enhancement_mJ_per_K2_per_mol_of_formula_units": 10, "states_of_both_spins_at_fermi_level_per_eV_per_atom": 0.54, "plasma_energy_eV": 4.3, "root_mean_square_fermi_speed_1e6_m_per_s": 0.42, "coupling_weighted_logarithmic_mean_phonon_energy_meV": 23, "coupling_weighted_root_mean_square_phonon_energy_meV": 26, "lambda_times_mean_square_phonon_energy_meV2": 210, "phonon_energy_below_which_half_of_lambda_lies_meV": 24, "highest_phonon_energy_meV": 61}, "ground_state": {"method": "r²SCAN", "program": "dft", "energy_above_hull_meV_per_atom": 142, "magnetic_order": "none"}, "run_times": {"this_property": ["r²SCAN single point, 2 runs (6 atoms): 4 s (5×5×5 k-mesh) and 6 s (10×10×10 k-mesh) on 4 vCPUs.", "r²SCAN relaxation (6 atoms, 448 k-points, 4 steps): 5 s on 4 vCPUs (AMD EPYC).", "r²SCAN DFPT electron–phonon coupling with its ground state, Boltzmann resistivity and Eliashberg equations (6 atoms, 432 k-points, 16-point q-mesh, 8,192-point fine k- and q-mesh): 21 min on 60 vCPUs (AMD EPYC).", "Together these used 21 vCPU-hours."]}}